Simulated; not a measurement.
{"formula": "Pu3SnC", "space_group": "Pm-3m", "property": "plasma frequency and Fermi velocity", "method": {"name": "r²SCAN", "program": "The DFT code and BoltzTraP2 26.3.1", "known_error": "In our tests on 28 metals, its plasma frequencies missed the measured ones by 13% in the median and were mostly too high, most of all in the magnets Fe and FeSn, at 1.7 and 2.6 times the measured."}, "notes": ["BoltzTraP2 interpolated the bands from 440 irreducible k-points. The sums over the Fermi surface are at 300 K, without spin–orbit coupling. The plasma frequency is Drude's, unscreened. All electrons are taken to have one mean free path λ, which isn't calculated. Correlations that make electrons heavier are left out.", "In reality an actinide's 5f bands are much changed by spin–orbit coupling and by correlation, which are left out, so these figures are only a rough guide wherever those bands reach the Fermi level.", "These are the figures of the magnetic order that is given, and can change much with that order.", "The remaining notes are on the crystal's structure and ground state.", "A partly filled 5f shell has several states in r²SCAN, and a calculation can end in one that is up to 0.1 eV per atom above the lowest, with another gap and another ranking of the magnetic orders. In our tests, r²SCAN's volumes for metals with moments on plutonium ran from 6% too small to 10% too large.", "The ground state's moments on plutonium are the spins alone, without the orbital moments that spin–orbit coupling brings. The real moments on plutonium, and their order, may be quite different, and in many such metals they vanish.", "DFT can miss strong correlation in the 5f bands of plutonium, so the real states at the Fermi level may be quite different.", "r²SCAN can give a metal moments that are too large, or that the real one lacks, and can choose the wrong order."], "caution": "The crystal's structure or ground state is in some doubt; see the notes after the results.", "values": {"plasma_frequency_eV": 1.29, "rms_fermi_velocity_1e5_m_per_s": 1.3, "resistivity_times_mean_free_path_1e-16_ohm_m2": 48.5, "spin_polarisation_of_current_percent": 16}, "structure": {"cell": {"a": 4.914}, "sites": [["Pu", "3c", 0, 0.5, 0.5], ["Sn", "1a", 0, 0, 0], ["C", "1b", 0.5, 0.5, 0.5]], "relaxed_in": "r²SCAN", "starting_structure": "a calculated one from the Open Quantum Materials Database"}, "ground_state": {"method": "r²SCAN", "program": "dft", "energy_above_hull_meV_per_atom": 0, "magnetic_order": "ferromagnetic"}, "notes_on_the_results": {"notes": ["The mean plasma frequency is 0.98 eV for the majority spin and 0.84 eV for the minority spin, which add in squares. In these sums the two spins have 0.86 and 0.03 states per eV and atom, with root-mean-square velocities of 1.01 and 4.31 × 10⁵ m/s. With one relaxation time, the current's spin polarisation is 16%, in favour of the majority spin.", "The remaining notes are on the crystal's structure and ground state.", "Spin–orbit coupling takes the ground state's density of states at the Fermi level from 1.11 to 1.40 per eV per atom. So large a change may come from a sharp peak, and is then unreliable."]}, "run_times": {"this_property": ["r²SCAN single point with band energies, 2 runs (5 atoms, 686 k-points, spin-polarised): 43 s (bands at 40 k-points) and 67 s (bands at 85 k-points) on 4 vCPUs (Intel Xeon).", "r²SCAN single point with band energies, 5 runs (5 atoms, 686 k-points, spin-polarised): from 13 s (bands at 168 k-points) to 42 s (bands at 320 k-points) on 16 vCPUs (Intel Xeon), summing to 2.6 min.", "BoltzTraP2, band interpolation and Boltzmann transport, 4 runs (5 atoms, 15 bands): from 4 s (40 irreducible k-points) to 7 s (440 irreducible k-points) on 4 vCPUs (AMD EPYC), summing to 19 s.", "Together these used 50 vCPU-minutes."]}}